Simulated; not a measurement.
{"formula": "HfTi2SnC", "space_group": "P4/mmm", "property": "magnetic moments under pressure", "method": {"name": "r²SCAN, from cells of slightly less and more volume with the shape and atoms relaxed, at 0 K", "program": "dft", "known_error": "In our tests of r²SCAN on three strongly magnetic metals, the net moment's fall with pressure was within 12% of the measured one in two of them, but three times too small in YFe₂, and in 29 crystals whose d ln m/d ln V was 1 or more, another meta-GGA found no magnetic order in half, and typically differed by a factor of two in the rest."}, "notes": ["The values leave out spin–orbit coupling."], "caution": "The crystal's structure or ground state is in some doubt; see the notes after the results.", "values": {"log_moment_slope_with_log_volume": 3.09, "hydrostatic_bulk_modulus_GPa": 150}, "structure": {"cell": {"a": 4.219, "c": 4.568}, "sites": [["Hf", "1a", 0, 0, 0], ["Ti", "2e", 0, 0.5, 0.5], ["Sn", "1c", 0.5, 0.5, 0], ["C", "1b", 0, 0, 0.5]], "relaxed_in": "r²SCAN", "starting_structure": "a calculated one from the Alexandria database"}, "ground_state": {"method": "r²SCAN", "program": "dft", "energy_above_hull_meV_per_atom": 92, "magnetic_order": "antiferromagnetic"}, "notes_on_the_results": {"notes": ["With 2% less and more volume (steps of 0.02 in ln V), and the shape and atoms relaxed, in the same magnetic order, the pressure changes by +3.13 and −2.87 GPa, which is a bulk modulus of 150 GPa. Each 1% of volume changes a by 0.33% and c by 0.33%.", "The integral of the spin density's size, which is 0.28 μB per atom, changes by −6.17% when squeezed and by +6.19% when stretched, so d ln m/d ln V is 3.09.", "The remaining notes are on the crystal's structure and ground state.", "Only some starts reach its moments, and DFT often gives such a metal moments that the real one lacks, so this one's may not be real."]}, "run_times": {"this_property": ["r²SCAN relaxation in a fixed cell, 8 runs (10 atoms, 588 k-points, spin-polarised, 1 step): 12 to 43 s each on 16 vCPUs, summing to 3.3 min."]}}